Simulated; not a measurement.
{"formula": "Mg30NiMnO32", "space_group": "P4/mmm", "property": "band gap", "method": {"name": "HSE06, without phonons or spin–orbit coupling", "program": "dft", "known_error": "In our tests on 44 magnetic insulators of 3d metals, HSE06 missed the measured gap, mostly an edge of absorption, by 0.7 eV on average, and was usually too wide."}, "notes": ["Whether the gap is direct is left open, since the calculated cell is nearly 32 copies of a smaller one, whose bands it folds together.", "Excitations within a partly filled d shell can absorb light far below this gap.", "The remaining notes are on the crystal's structure and ground state.", "r²SCAN+U can choose the wrong magnetic order, or give one to a crystal that really has none."], "caution": "The crystal's structure or ground state is in some doubt; see the notes after the results.", "values": {"band_gap_eV": 4.21, "gap_type": null, "least_direct_gap_eV": null, "sizes_of_the_largest_moments_within_atomic_spheres_μB": {"Mn": 4.21, "Ni": 1.71}}, "structure": {"cell": {"a": 8.425, "c": 8.425}, "sites": [["Mg", "1a", 0, 0, 0], ["Mg", "1c", 0.5, 0.5, 0], ["Mg", "2e", 0, 0.5, 0.5], ["Mg", "2f", 0, 0.5, 0], ["Mg", "4j", 0.2498, 0.2498, 0], ["Mg", "4k", 0.2485, 0.2485, 0.5], ["Mg", "8s", 0.2494, 0, 0.2505], ["Mg", "8t", 0.2489, 0.5, 0.2491], ["Ni", "1b", 0, 0, 0.5], ["Mn", "1d", 0.5, 0.5, 0.5], ["O", "2g", 0, 0, 0.2486], ["O", "2h", 0.5, 0.5, 0.2434], ["O", "4i", 0, 0.5, 0.2493], ["O", "4l", 0.2496, 0, 0], ["O", "4m", 0.2503, 0, 0.5], ["O", "4n", 0.2491, 0.5, 0], ["O", "4o", 0.2433, 0.5, 0.5], ["O", "8r", 0.25, 0.25, 0.2504]], "relaxed_in": "r²SCAN+U (U = 2.4 eV on Ni and 1.7 eV on Mn)", "starting_structure": "a calculated one from the Materials Project"}, "ground_state": {"method": "r²SCAN+U", "program": "dft", "energy_above_hull_meV_per_atom": 5, "band_gap_eV": 2.94, "magnetic_order": "ferrimagnetic", "kind_of_order_is_decided_in_this_method": false}, "notes_on_the_results": {"notes": ["The remaining notes are on the crystal's structure and ground state.", "The lowest calculated mixture of competing phases rests on the fitted energy of Ni, with which that metal's compounds are usually off by 0.1 eV for each of its atoms, and seldom by over 0.3. Alloys and other metal-rich compounds of Ni are left out in r²SCAN+U, and one of them might lower the mixture.", "The magnetic order is undecided, since the lowest states are too close to rank with confidence."]}, "run_times": {"this_property": ["HSE06 single point with band energies (64 atoms, 8 k-points, bands at 4 k-points, spin-polarised): 94 s on 32 vCPUs (Intel Xeon)."]}}